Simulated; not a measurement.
{"formula": "SrTiO3", "space_group": "Pm-3m", "property": "the elastic constants, and the bulk, shear and Young's moduli", "method": {"name": "small strains, starting from the crystal as relaxed in PBEsol", "program": "our DFT code", "run_in": "PBEsol", "as_run": ["Our DFT code strained the relaxed crystal, in PBEsol."], "in_general": "The cell is strained slightly along each independent direction, its atoms are relaxed, and the elastic constants are read from the stresses, in the ground state's own method and magnetic order. The moduli are Hill's means for a dense polycrystal at 0 K. They say how a perfect crystal gives at first, and nothing of when it yields or breaks. Our DFT code, VASP or ABINIT gives the forces and stresses, and our own scripts fit the constants to them. Outside our DFT code they also relax the atoms, and they correct VASP's stress for its cutoff."}, "notes": ["Our DFT code strained the relaxed crystal, in PBEsol."], "values": {"bulk_modulus_in_GPa": 186, "shear_modulus_in_GPa": 118, "Young's_modulus_in_GPa": 292}, "structure": {"cell": {"a": 3.891}, "sites": [["Sr", "1a", 0, 0, 0], ["Ti", "1b", 0.5, 0.5, 0.5], ["O", "3c", 0, 0.5, 0.5]], "relaxed_in": "PBEsol", "starting_structure": "a measured one from the Crystallography Open Database"}, "notes_on_the_results": {"notes": ["Elastic constants in GPa (atoms relaxed under strains of about 1%): C₁₁ = 350, C₁₂ = 104, C₄₄ = 114.", "A polycrystal, by Hill's mean: bulk modulus 186 GPa, shear modulus 118 GPa, Young's modulus 292 GPa, Poisson's ratio 0.24."]}, "run_times": {"this_calculation": ["Our DFT code, PBEsol relaxation in a fixed cell for the elastic constants, 2 runs (5 atoms, 500 k-points, 1 step): 4 s each on 4 vCPUs (Intel Xeon)."]}}